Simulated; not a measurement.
{"formula": "K2PdO2", "space_group": "Immm", "property": "shifts of the vibrations at Γ with pressure", "method": {"name": "harmonic modes at Γ, from force constants by perturbation theory in r²SCAN, in cells with 2% less and more volume, with the shape and atoms relaxed", "program": "The DFT code, with our own scripts for the modes and their slopes", "known_error": "In our tests on 14 insulators without moments, half of 62 measured slopes, all under 10 cm⁻¹ per GPa, were met within 0.4, and nine in ten within 1.1."}, "notes": ["A Grüneisen parameter is −d ln ν/d ln V, and a slope is that times the frequency over the bulk modulus, both at zero pressure and 0 K.", "In our tests, two codes' Grüneisen parameters differed by up to 0.15 for lines above 170 cm⁻¹, and mostly by up to 0.4 for those from 90 to 150, and none under 90 was compared. For a line near 90 cm⁻¹ that pressure softens fast, they were −5.9 and −4.4.", "Polar modes are taken at their transverse frequencies.", "The remaining notes are on the crystal's structure and ground state.", "In our tests on compounds of Rh, Ir, Pd, Pt or Au with oxygen or a halogen, the gap in r²SCAN was typically 30 to 50% narrower than HSE06's, which may itself be too wide."], "structure": {"cell": {"a": 3.133, "b": 6.045, "c": 8.5}, "sites": [["K", "4i", 0, 0, 0.3245], ["Pd", "2b", 0, 0.5, 0.5], ["O", "4g", 0, 0.2208, 0]], "relaxed_in": "r²SCAN", "starting_structure": "a calculated one from the Materials Project"}, "values": {"highest_mode_slope_cm-1_per_GPa": 5.9, "highest_mode_gruneisen_parameter": 0.68, "least_gruneisen_parameter_of_modes_from_50_cm-1": 0.62, "modes": [{"frequency_cm-1": 101, "symmetry": "B2g", "allowed_in": "Raman", "gruneisen_parameter": 2.5, "slope_cm-1_per_GPa": 4.2, "kinetic_energy_and_motion": "K 100%"}, {"frequency_cm-1": 113, "symmetry": "B3g", "allowed_in": "Raman", "gruneisen_parameter": 3.2, "slope_cm-1_per_GPa": 6.1, "kinetic_energy_and_motion": "O 100%"}, {"frequency_cm-1": 126, "symmetry": "B3u", "allowed_in": "infrared", "gruneisen_parameter": 2.3, "slope_cm-1_per_GPa": 4.8, "kinetic_energy_and_motion": "K 64%, Pd 32%"}, {"frequency_cm-1": 140, "symmetry": "B2u", "allowed_in": "infrared", "gruneisen_parameter": 2.2, "slope_cm-1_per_GPa": 5.0, "kinetic_energy_and_motion": "K 64%, Pd 30%"}, {"frequency_cm-1": 155, "symmetry": "B3g", "allowed_in": "Raman", "gruneisen_parameter": 1.6, "slope_cm-1_per_GPa": 4.2, "kinetic_energy_and_motion": "K 100%"}, {"frequency_cm-1": 155, "symmetry": "B1u", "allowed_in": "infrared", "gruneisen_parameter": 3.2, "slope_cm-1_per_GPa": 8.4, "kinetic_energy_and_motion": "K 64%, Pd 28%"}, {"frequency_cm-1": 198, "symmetry": "Ag", "allowed_in": "Raman", "gruneisen_parameter": 1.77, "slope_cm-1_per_GPa": 5.9, "kinetic_energy_and_motion": "K 100%"}, {"frequency_cm-1": 266, "symmetry": "B1u", "allowed_in": "infrared", "gruneisen_parameter": 0.62, "slope_cm-1_per_GPa": 2.7, "kinetic_energy_and_motion": "O 77%, Pd 23%"}, {"frequency_cm-1": 461, "symmetry": "B1g", "allowed_in": "Raman", "gruneisen_parameter": 0.95, "slope_cm-1_per_GPa": 7.3, "kinetic_energy_and_motion": "O 100%; stretches Pd–O"}, {"frequency_cm-1": 462, "symmetry": "B3u", "allowed_in": "infrared", "gruneisen_parameter": 1.09, "slope_cm-1_per_GPa": 8.4, "kinetic_energy_and_motion": "O 80%, Pd 19%; stretches Pd–O"}, {"frequency_cm-1": 505, "symmetry": "B2u", "allowed_in": "infrared", "gruneisen_parameter": 0.69, "slope_cm-1_per_GPa": 5.8, "kinetic_energy_and_motion": "O 79%, Pd 21%; stretches Pd–O"}, {"frequency_cm-1": 520, "symmetry": "Ag", "allowed_in": "Raman", "gruneisen_parameter": 0.68, "slope_cm-1_per_GPa": 5.9, "kinetic_energy_and_motion": "O 100%; stretches Pd–O"}], "bulk_modulus_GPa": 60, "percent_change_of_axes_for_1_percent_of_volume": {"a": 0.15, "b": 0.32, "c": 0.53}}, "ground_state": {"method": "r²SCAN", "program": "dft", "energy_above_hull_meV_per_atom": 0, "magnetic_order": "none"}, "notes_on_the_results": {"notes": ["A separate calculation of its harmonic spectrum, by frozen waves, found no imaginary mode at its own wavevectors."]}, "run_times": {"this_property": ["r²SCAN relaxation in a fixed cell, 6 runs (5 atoms, 576 k-points): from 13 s (1 step) to 22 s (4 steps) on 4 vCPUs (AMD EPYC), summing to 1.8 min.", "r²SCAN DFPT Γ-point phonons with their ground state, 3 runs (5 atoms, 288 k-points): 12 to 18 s each on 16 vCPUs (Intel Xeon), summing to 44 s.", "Together these used 19 vCPU-minutes."]}}